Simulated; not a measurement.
{"formula": "RbKGeBr4", "space_group": "I4mm", "property": "orbital make-up of the electronic states", "method": {"name": "r²SCAN+rVV10, with Löwdin's projections of the states", "program": "our DFT code", "known_error": "In our tests on 61 crystals, our DFT code and VASP agreed within 0.05 eV on a centre and 1 point on a share nine times in ten, but another choice of orbitals often changes a share by 10 to 60% of itself, and typically moves a centre by 0.1 eV, or by 0.3 for an early metal's d and 0.7 for a metal's p."}, "notes": ["Our DFT code projects the states on free atoms' orbitals, made orthogonal by Löwdin's method, and our own script averages over energy, so counts and shares are approximate.", "A shell's centre is the mean energy of the middle 80% of its filled states, over all its element's atoms, and its marks are the means around their 10% and 90% points. Its count includes its share of the bonds, so a formally empty shell has one too.", "Energies are from the valence-band top, and states are counted down to −17 eV. A shell may have gaps between its marks, so its centre is a mean and needn't be a level. Weight in a distant band can pull a mark far out, and the centre too.", "The shares of the highest filled and the lowest empty state are means over any states that are degenerate with them. Those within 0.3 eV can differ, since a flatter band nearby can outweigh that state.", "The rest of the states lies in shells that aren't named, such as most elements' outer s, or in no orbital, as between the atoms. Most metals' empty p shells aren't projected on, so their neighbours' counts and shares take in part of that weight.", "These states are calculated without spin–orbit coupling, which would split Br 4p and Rb 4p.", "The remaining notes are on the crystal's structure and ground state.", "The gap of a halide in r²SCAN+rVV10 is typically 25 to 35% too narrow, by our tests."], "structure": {"cell": {"a": 5.393, "c": 16.802}, "sites": [["Rb", "2a", 0, 0, 0], ["K", "2a", 0, 0, 0.2775], ["Ge", "2a", 0, 0, 0.6407], ["Br", "2a", 0, 0, 0.4701], ["Br", "2a", 0, 0, 0.8025], ["Br", "4b", 0, 0.5, 0.1418]], "relaxed_in": "r²SCAN+rVV10", "starting_structure": "a calculated one from the Alexandria database"}, "values": {"filled_shells": {"Rb 4p": {"electrons_per_atom": 6.0, "centre_eV": -11.19, "lower_mark_eV": -11.2, "upper_mark_eV": -11.1}, "K 3p": {"electrons_per_atom": 6.0, "centre_eV": -14.19, "lower_mark_eV": -14.3, "upper_mark_eV": -14.1}, "Ge 4s": {"electrons_per_atom": 1.9, "centre_eV": -7.09, "lower_mark_eV": -11.0, "upper_mark_eV": -1.2}, "Ge 4p": {"electrons_per_atom": 1.7, "centre_eV": null, "lower_mark_eV": null, "upper_mark_eV": -2.7}, "Br 4p": {"electrons_per_atom": 5.5, "centre_eV": -3.05, "lower_mark_eV": -4.9, "upper_mark_eV": -2.1}}, "shares_within_0.3_eV_of_the_valence_band_top_percent": {"Br 4p": 54, "Ge 4s": 33, "Ge 4p": 9, "the rest": 4}, "shares_within_0.3_eV_of_the_conduction_band_bottom_percent": {"Ge 4p": 76, "Br 4p": 7, "Ge 4s": 1, "the rest": 15}, "shares_of_the_highest_filled_state_percent": {"Br 4p": 60, "Ge 4s": 38, "the rest": 2}, "shares_of_the_lowest_empty_state_percent": {"Ge 4p": 79, "Br 4p": 3, "the rest": 17}}, "ground_state": {"method": "r²SCAN+rVV10", "program": "our DFT code", "energy_above_hull_meV_per_atom": 46, "magnetic_order": "none"}, "notes_on_the_results": {"notes": ["Part of Ge 4p lies far down, among the s bands, which pull its lower mark down to −15.6 eV, and can pull its centre too, which comes out at −5.86 eV, so neither is given as a value.", "The highest energy at which Rb 4p holds most of the states is −11.13 eV, and the next band begins 1.45 eV above that. The highest energy at which K 3p holds most of the states is −14.13 eV, and the next band begins 2.90 eV above that."]}, "run_times": {"this_property": ["Our DFT code, r²SCAN+rVV10 single point with density of states (7 atoms, 5×5×5 k-mesh, 11×11×11 k-mesh for the density of states): 29 s on 16 vCPUs (Intel Xeon)."]}}